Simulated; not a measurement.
{"formula": "WMoSe2S2", "space_group": "P-3m1", "property": "dielectric response", "method": {"name": "r²SCAN perturbation theory for the field, and r²SCAN+rVV10 finite displacements for the vibrations, at 0 K", "program": "dft", "known_error": "In our tests against measurements, in r²SCAN, electronic permittivities over 5, in transition metals' compounds, were typically 16% too high (12 crystals), and static ones under 20 in those compounds were 13% off (10, mostly measured at room temperature)."}, "notes": ["In our tests on crystals that have gaps under 1.5 eV and no Pb or Bi, the electronic permittivity was up to 40% off.", "The indices and the reflectance, at normal incidence, hold well below the gap and above the vibrations, and the polarisability is by Clausius and Mossotti's relation. A single permittivity is a mean over directions, and the single index and the reflectance follow from the mean electronic permittivity. The principal indices are listed lowest first, and the birefringence is their spread.", "Tensors have x along a and y in the plane of a and b, and a Born tensor is that of the atom at its site's listed position, with a row for each direction of the field. An element's sites are numbered in the structure's order.", "The listed frequencies are harmonic, at Γ and transverse, with each degenerate set given once. Stability away from Γ wasn't calculated.", "The values leave out spin–orbit coupling."], "caution": "Some of these results are doubtful; see the notes after them.", "structure": {"cell": {"a": 3.232, "c": 25.626}, "sites": [["W", "2d", "1/3", "2/3", 0.1209], ["Mo", "2d", "1/3", "2/3", 0.6291], ["Se", "2d", "1/3", "2/3", 0.3052], ["Se", "2d", "1/3", "2/3", 0.4366], ["S", "2d", "1/3", "2/3", 0.8189], ["S", "2d", "1/3", "2/3", 0.9393]], "relaxed_in": "r²SCAN+rVV10", "starting_structure": "a calculated one from the Alexandria database"}, "values": {"static_permittivity": 12.0, "electronic_permittivity": 11.8, "ionic_permittivity": 0.18, "refractive_index": 3.44, "principal_refractive_indices": [2.455, 3.836, 3.836], "birefringence": 1.381, "reflectance_below_the_gap": 0.302, "electronic_polarisability_Å3_per_formula_unit": 21.7, "static_permittivity_tensor": [[15.0, 0, 0], [0, 15.0, 0], [0, 0, 6.06]], "electronic_permittivity_tensor": [[14.7, 0, 0], [0, 14.7, 0], [0, 0, 6.03]], "born_charges_e": [{"site": "W", "mean": -0.38, "tensor": [[-0.36, 0, 0], [0, -0.36, 0], [0, 0, -0.41]]}, {"site": "Mo", "mean": -1.34, "tensor": [[-1.7, 0, 0], [0, -1.7, 0], [0, 0, -0.6]]}, {"site": "Se1", "mean": 0.66, "tensor": [[0.85, 0, 0], [0, 0.85, 0], [0, 0, 0.29]]}, {"site": "Se2", "mean": 0.67, "tensor": [[0.85, 0, 0], [0, 0.85, 0], [0, 0, 0.31]]}, {"site": "S1", "mean": 0.2, "tensor": [[0.18, 0, 0], [0, 0.18, 0], [0, 0, 0.23]]}, {"site": "S2", "mean": 0.19, "tensor": [[0.18, 0, 0], [0, 0.18, 0], [0, 0, 0.19]]}], "infrared_active_frequencies_cm-1": [17, 31, 171, 246, 290, 293, 346, 360, 418, 428], "permittivity_that_each_adds": [0.0, 0.0, 0.0, 0.0, 0.0, 0.16, 0.01, 0.01, 0.0, 0.0], "other_optical_frequencies_cm-1": [17, 25, 31, 43, 172, 248, 291, 293, 346, 361, 421, 431], "highest_polar_longitudinal_frequency_cm-1": 429}, "ground_state": {"method": "r²SCAN+rVV10", "program": "dft", "energy_above_hull_meV_per_atom": 13, "magnetic_order": "none"}, "notes_on_the_results": {"notes": ["The least direct gap is only 1.14 eV in r²SCAN+rVV10, whose gaps are usually too narrow, so the electronic permittivity and the figures that grow with it may be too large. In our tests r²SCAN's ε∞ was 7% above measurement in GaAs, but 29% in Cu₂O, whose band edge has d states.", "Of the 0.18 that the ions add to the mean permittivity, 0.16 comes from the vibration at 293 cm⁻¹ (kinetic energy 62% Mo and 38% Se). The polar vibrations' mean frequency, weighted by what each adds and taken over inverse squares, is 298 cm⁻¹. That leaves out those under 293 cm⁻¹, which together add under 0.01.", "The lowest optical vibration's kinetic energy is 38% W, 31% Se, 19% Mo and 13% S, and the highest one's 76% S and 24% W.", "The lowest frequency is too near zero to tell whether the crystal would distort, since for such a vibration a real one under 20 cm⁻¹ can't be told from an imaginary one.", "The structure's symmetry forbids piezoelectricity.", "The remaining notes are on the crystal's structure and ground state.", "The crystal's relaxation began in space group P3m1 with 12 atoms in the primitive cell, and ended within 0.03 Å of the higher symmetry of space group P-3m1.", "At its size, the gap in r²SCAN+rVV10 is typically 20 to 40% too narrow, by our tests, and can be under half the real one."]}, "run_times": {"this_property": ["r²SCAN+rVV10 finite-difference Γ-point phonons with their ground state (12 atoms, 144 k-points): 1.8 min on 16 vCPUs (Intel Xeon).", "r²SCAN DFPT permittivity and Born charges with their ground state (12 atoms, 144 k-points, further k-points of its own for the field's response): 37 s on 16 vCPUs (AMD EPYC).", "Together these used 39 vCPU-minutes."]}}